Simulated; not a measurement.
{"formula": "Ag2GeS3", "space_group": "Cmc2_1", "property": "point defect", "of": {"defect": "interstitial Ge"}, "method": {"name": "r²SCAN supercell at one k-point, searched from several starting structures in PBEsol, corrected for its size, and set against HSE06's band edges", "program": "VASP 6.6.1, with our DFT code for the band edges and the permittivity, and pydefect 0.10.1 for the correction", "known_error": "This sort of defect wasn't checked systematically, but donors' levels deeper than 0.1 eV were 0.4 eV from measured ones on average, and anion vacancies' 0.6 eV; formation energies were 0.5 eV off for Schottky and Frenkel pairs, nearly all in halides, and a like calculation of neutral oxygen vacancies was 0.8 eV off."}, "notes": ["Charges from +4 to 0 were calculated, in a supercell of 48 atoms whose images lie 9.5 Å apart. There, at one mean-value k-point, away from Γ, VASP relaxed 18 defect structures with PBEsol, and then, with r²SCAN, the best at each charge that the defect held. A relaxation stops, often at its first step in the second functional, once it is predicted to gain under 4 meV more in the first or 8 meV in the second, and that gain is counted. One that runs out of steps may have up to 50 meV left. The size correction (after Kumagai and Oba) uses a static permittivity of 9.7 to 11.6 by axis.", "Each charge's spin was chosen in PBEsol, at a k-point that splits degenerate levels, so a higher one may be the true one. Only its likeliest places were calculated, so a lower one may have been missed. Only the nearest neighbours are listed, so longer bonds may be left out.", "The remaining notes are on the crystal's structure and ground state.", "r²SCAN puts Cu's and Ag's filled d levels too high, so such a compound's gap is typically 0.6 to 1.1 eV too narrow, and can close."], "caution": "Some of these results are doubtful; see the notes after them.", "structure": {"cell": {"a": 11.814, "b": 7.04, "c": 6.451}, "sites": [["Ag", "8b", 0.1549, 0.1475, 0], ["Ge", "4a", 0, 0.3407, 0.4713], ["S", "4a", 0, 0.3592, 0.8348], ["S", "8b", 0.1565, 0.1956, 0.3889]], "relaxed_in": "r²SCAN", "starting_structure": "a calculated one from the Materials Project"}, "values": {"host_band_gap_eV": 1.64, "stable_charges": [2, 0], "further_charges_may_be_stable": true, "transition_levels": [{"charges": "+2/0", "above_valence_band_eV": 0.97, "below_conduction_band_eV": 0.66}], "formation_energy_with_fermi_level_at_valence_band_top_eV": {"+2": 0.21, "+1": 1.21, "0": 2.16}, "formation_energy_with_fermi_level_in_mid_gap_eV": 1.84, "growth_for_these_energies": {"favours_the_defect": "most", "chemical_potentials_from_elements_at_0_K_eV": {"Ge": -0.07}, "in_equilibrium_with": ["elemental Ag", "solid GeS₂ from the Materials Project"]}, "opposite_growth": {"chemical_potentials_from_elements_at_0_K_eV": {"Ge": -1.21}, "in_equilibrium_with": ["elemental S", "solid Ag₁₀Ge₃S₁₁ (structure by analogy)"], "adds_to_formation_energy_eV": 1.14}, "capture_of_a_carrier": {"charge_before": 0, "captures": "hole", "zero_phonon_line_eV": 0.95, "relaxation_energy_eV": 0.41, "mean_phonon_energy_meV": 22, "huang_rhys_factor": 18.9, "classical_barrier_to_nonradiative_capture_eV": 0.18, "emission_peak_if_radiative_eV": 0.54, "emission_width_at_300_K_eV": 0.35}}, "ground_state": {"method": "r²SCAN", "program": "our DFT code", "energy_above_hull_meV_per_atom": 5, "magnetic_order": "none"}, "notes_on_the_results": {"notes": ["Aligned by the mean electrostatic potential, HSE06's valence-band top lies 0.50 eV below r²SCAN's, and its conduction-band bottom 0.21 eV above r²SCAN's, whose gap is 0.93 eV with the supercell's settings. Unless it is said below, a deep level stays put while those edges move, so its depth changes by that edge's shift.", "The level (+2/0) takes more than one electron at once, but there the charge +1 lies 0.02 eV higher, so near that a negative U isn't shown.", "At a charge of +2, it has 3 S at 2.51 to 2.76 Å and 3 Ag at 2.68 to 2.74 Å. At a charge of 0, it has 2 S at 2.33 Å and 2 Ag at 2.80 Å, and one S atom has moved 0.8 Å away from it.", "From its element at 0 K, whatever else that would form, it costs 0.07 eV less.", "At a charge of 0 the defect can capture a hole from the valence-band top, which frees 0.95 eV. The atoms then move, by 6.0 amu^½ Å in mass-weighted distance, and give 0.41 eV to phonons, so the emission peaks at 0.54 eV. Of that relaxation, 0.04 eV is the correction for the cell's size, mostly for the ions' polarisation beyond it. The motion and its forces are only those within the cell. By the forces that set off that motion, the phonons' mean energy is 22 meV, and so the Huang–Rhys factor is 19. That makes the band 0.22 eV wide at half its height in the cold, and 0.35 eV at 300 K. The two states' parabolas cross 0.18 eV up, which is the classical barrier to capture without light. Any error in HSE06's gap passes into these energies. This capture is at the level (+1/0), 0.95 eV above the valence-band top and 0.68 eV below the conduction-band bottom. That isn't among the levels above, since the state at a charge of +1 misses being stable by 0.02 eV where it comes nearest. In that state, with one unpaired electron and 60% of the atoms' spin on one Ge and two S, it has 3 S at 2.39 to 2.91 Å and 4 Ag at 2.76 to 2.87 Å. Stiff modes rule the phonons' mean energy, so the Huang–Rhys factor is a lower bound. In our tests in GaN, this method's emission peaks were 0.15 to 0.9 eV too low.", "No run was made at a negative charge, since the search stops where PBEsol shows no level of the defect's own for more electrons, so such a state isn't ruled out.", "These further numbers aren't settled. At a charge of +1 the search for a trapped electron found one that is bound by 0.36 eV, but only 21% of it lies on its leading atom. The distortion that traps the electron costs 0.70 eV, so that its light would peak at 0.58 eV.", "The remaining notes are on the crystal's structure and ground state.", "The crystal lies 5 meV per atom above another structure of this formula, one from our own calculations in space group Cc."]}, "run_times": {"this_property": ["Our DFT code, r²SCAN single point (12 atoms, 36 k-points): 9 s on 4 vCPUs (AMD EPYC).", "Our DFT code, HSE06 single point with band energies (12 atoms, 64 k-points, bands at 1 k-point): 72 s on 16 vCPUs (AMD EPYC).", "Our DFT code, r²SCAN single point with band energies (12 atoms, 105 k-points, bands at 4 k-points): 18 s on 4 vCPUs (AMD EPYC).", "Our DFT code, r²SCAN DFPT Γ-point phonons, permittivity and Born charges with their ground state (12 atoms, 96 k-points, further k-points of its own for the field's response): 1.7 min on 16 vCPUs (AMD EPYC).", "pydefect, finite-size charge corrections, 20 runs: 2 s each on 4 vCPUs (Intel Xeon), summing to 40 s.", "Its runs, timed or not, include those on the perfect crystal, and any on an element, but not those behind its hull of competing phases."]}}